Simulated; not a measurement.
{"formula": "La3Pd2Ga9", "space_group": "Immm", "property": "electric field gradients and quadrupole couplings", "method": {"name": "r²SCAN", "program": "our DFT code", "known_error": "In our tests on 74 crystals, 83 quadrupole couplings of various elements lay typically 10% from the measured ones, and within 25% four times in five, though small ones can be far off."}, "notes": ["The gradients are for atoms at rest. Vzz is the tensor's principal value of largest size. A coupling is the size of eQVzz/h, for the isotope's tabulated quadrupole moment Q (Stone, IAEA, INDC(NDS)-0833, 2021). A site's number counts its element's sites in the structure's order.", "The gradient at Pd is what is left of large parts that cancel. In our repeats of gradients over 0.3 × 10²¹ V/m² that passed our other checks, our DFT code's and VASP's sizes differed by over a quarter at 3 of 36 sites of Pd and 12 of 55 of Pt."], "caution": "Some of these results are doubtful; see the notes after them.", "structure": {"cell": {"a": 4.386, "b": 9.748, "c": 12.918}, "sites": [["La", "2a", 0, 0, 0], ["La", "4i", 0, 0, 0.3117], ["Pd", "4h", 0, 0.2122, 0.5], ["Ga", "2d", 0.5, 0, 0.5], ["Ga", "8l", 0, 0.2762, 0.1347], ["Ga", "8l", 0, 0.3665, 0.3379]], "relaxed_in": "r²SCAN", "starting_structure": "a calculated one from the Alexandria database"}, "values": {"sites": {"La1": {"Vzz_1e21_V_per_m2": -2.03, "asymmetry": 0.51, "isotope": "139La", "quadrupole_coupling_size_MHz": 10.1, "highest_NQR_line_MHz": 2.11}, "La2": {"Vzz_1e21_V_per_m2": 6.54, "asymmetry": 0.28, "isotope": "139La", "quadrupole_coupling_size_MHz": 32.6, "highest_NQR_line_MHz": 6.93}, "Pd": {"Vzz_1e21_V_per_m2": 1.56, "asymmetry": 0.75, "isotope": "105Pd", "quadrupole_coupling_size_MHz": 24.8, "highest_NQR_line_MHz": 6.85}, "Ga1": {"Vzz_1e21_V_per_m2": 4.44, "asymmetry": 0.39, "Vzz_axis": "along b", "isotope": "69Ga", "quadrupole_coupling_size_MHz": 18.3, "highest_NQR_line_MHz": 9.4}, "Ga2": {"Vzz_1e21_V_per_m2": 5.38, "asymmetry": 0.71, "Vzz_axis": "at 75° to its shortest bond (to Ga)", "isotope": "69Ga", "quadrupole_coupling_size_MHz": 22.2, "highest_NQR_line_MHz": 12.0}, "Ga3": {"Vzz_1e21_V_per_m2": 2.85, "asymmetry": 0.35, "Vzz_axis": "at 86° to its shortest bond (to Pd)", "isotope": "69Ga", "quadrupole_coupling_size_MHz": 11.8, "highest_NQR_line_MHz": 6.02}}}, "ground_state": {"method": "r²SCAN", "program": "our DFT code", "energy_above_hull_meV_per_atom": 57, "magnetic_order": "none"}, "notes_on_the_results": {"notes": ["By Löwdin's projections, Ga1's p orbital along the axis of Vzz holds 0.64 electrons, and the two across it 0.76 each on average; Ga2's p orbital along the axis of Vzz holds 0.64 electrons, and the two across it 0.75 each on average; Ga3's p orbital along the axis of Vzz holds 0.70 electrons, and the two across it 0.76 each on average. These counts move charge from anions to cations, so they compare only between sites with like neighbours, and to about 0.03 electron. In our tests an imbalance of under 0.2 electron followed the gradient poorly.", "At La1, La2 and Pd, a coarser mesh of k-points may change the gradient by up to a quarter, or by 0.04 × 10²¹ V/m² where it is small."]}, "run_times": {"this_property": ["Our DFT code, r²SCAN single point with electric field gradients, 2 runs (14 atoms): 16 s (324 k-points) and 18 s (675 k-points) on 16 vCPUs.", "Our DFT code, r²SCAN single point (14 atoms, 324 k-points): 15 s on 16 vCPUs (AMD EPYC).", "Together these used 13 vCPU-minutes."]}}